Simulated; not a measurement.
{"formula": "Mg3GaN", "space_group": "Pm-3m", "property": "optical response and colour of a metal", "method": {"name": "r²SCAN", "program": "dft", "known_error": "In our tests on 21 metals, its reflectance near 633 nm missed the measured one by 4 percentage points in the median, but by 19 to 28 in copper, TiN and AuAl₂, and in an earlier test by 38 in VN."}, "notes": ["The spectrum is that of independent particles, without local fields or spin–orbit coupling. The free electrons' damping isn't calculated, but taken as 0.1 eV. The transitions between bands are smeared by 0.1 eV, and their lifetimes, which would smooth peaks and dips, are left out.", "A reflectance is a flat surface's at normal incidence, and the colour is that of its mirror reflection in daylight. They and ε are means over polarisations. The film is free-standing and has that mean ε, and the sunlight is AM1.5G. The sphere is far smaller than the wavelength, and a value for a range is a mean over photon energy. The dip is the lowest clear local minimum from 390 to 750 nm, and its place is only rough.", "The lowest plasmon is taken as the first energy at which ε₁ rises through zero with an ε₂ under 2, or under 5 if that zero is sharp. The strongest peak of energy loss can lie far higher. Over 8 eV ε₁ often grazes zero, so the plasmon can be many eV wide, and another zero could have counted. Its energy hasn't been tested against measurement."], "values": {"unscreened_plasma_energy_of_free_electrons_eV": 5.0, "lowest_plasmon_eV": 12.17, "interband_onset_eV": null, "reflectance_percent": {"450 nm": 31, "550 nm": 58, "633 nm": 79, "650 nm": 79}, "permittivity_at_633_nm": {"ε1": -12, "ε2": 5.8}, "dip_in_reflectance": {"wavelength_nm": 420, "reflectance_percent": 27}, "interband_ε2": {"0.5 eV": 24, "0.75 eV": 35, "1 eV": 35, "1.25 eV": 28, "1.5 eV": 22, "2 eV": 5.0, "3 eV": 5.6, "5 eV": 7.0}, "plasmonic_quality_−ε1/ε2_at_633_nm": 2.0, "colour_CIELAB": {"L*": 82, "a*": 8, "b*": 30, "C*": 31}, "sunlight_absorbed_by_an_opaque_piece_percent": 36, "daylight_through_a_10_nm_film_percent": 57, "absorption_of_a_small_sphere_in_water_um2_per_um3": {"400 to 700 nm": 35, "700 to 1350 nm": 4.4}, "mean_interband_ε2_from_800_to_2500_nm": 31}, "structure": {"cell": {"a": 4.259}, "sites": [["Mg", "3c", 0, 0.5, 0.5], ["Ga", "1a", 0, 0, 0], ["N", "1b", 0.5, 0.5, 0.5]], "relaxed_in": "r²SCAN", "starting_structure": "a calculated one from the Open Quantum Materials Database"}, "ground_state": {"method": "r²SCAN", "program": "dft", "energy_above_hull_meV_per_atom": 91, "magnetic_order": "none"}, "notes_on_the_results": {"notes": ["The mean ε₁ first rises through zero at 2.77 eV, but with an ε₂ of 4.9 that is too damped to count as a plasmon. With such a loss a zero counts only if its width is under a fifth of its energy, and this one's width is 1.40 eV. The lowest zero that is sharp, or has little loss, is the plasmon at 12.17 eV.", "Up to 8 eV, the mean ε₂ of the transitions between bands has local peaks of 37 at 0.9 eV and 10 at 4.5 eV. It is already over 1 at 0.3 eV, the lowest energy that is looked at, so no onset is given. A clear window, in which it stays under 1 just above the plasmon, is looked for only where the plasmon lies under 5 eV.", "Between 0.5 and 5 eV, a small sphere of it in water absorbs with its most prominent peak at 2.29 eV, where its cross-section for each volume is 54 μm² per μm³ and ε is −3.8 + 4.5i. By 5 eV that cross-section has risen further, to 68. The sphere's plasmon needs ε₁ near −3.5 and a small ε₂."]}, "run_times": {"this_property": ["r²SCAN single point with independent-particle optics (5 atoms, 686 k-points, 25 empty bands): 2.4 min on 4 vCPUs (AMD EPYC)."]}}